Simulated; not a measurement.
{"formula": "Cs5As2Br2", "space_group": "Cmce", "property": "band gap", "method": {"name": "HSE06, without phonons or spin–orbit coupling", "program": "dft", "known_error": "We have no test on such magnets, and in our tests on 44 magnetic insulators of 3d metals HSE06 missed the measured gap by 0.7 eV on average."}, "notes": ["Whether the gap is direct is judged in the zone of the magnetic cell, which is twice as large as the crystal's primitive cell and folds its bands.", "The remaining notes are on the crystal's structure and ground state.", "r²SCAN+rVV10 can choose the wrong magnetic order, or give one to a crystal that really has none."], "structure": {"cell": {"a": 18.664, "b": 9.057, "c": 9.081}, "sites": [["Cs", "4a", 0, 0, 0], ["Cs", "16g", 0.1399, 0.1757, 0.3252], ["As", "8f", 0, 0.0938, 0.5935], ["Br", "8d", 0.2057, 0, 0]], "relaxed_in": "r²SCAN+rVV10", "starting_structure": "a calculated one from the Alexandria database"}, "values": {"band_gap_eV": 0.71, "gap_type": "indirect, but nearly direct", "least_direct_gap_eV": 0.72, "sizes_of_the_largest_moments_within_atomic_spheres_μB": {"As": 0.14}}, "ground_state": {"method": "r²SCAN+rVV10", "program": "dft", "energy_above_hull_meV_per_atom": 18, "band_gap_eV": 0.27, "magnetic_order": "antiferromagnetic"}, "run_times": {"this_property": ["HSE06 single point with band energies, 2 runs (36 atoms, 4 k-points, bands at 7 k-points, spin-polarised): 2.8 to 3.3 min each on 32 vCPUs (Intel Xeon)."]}}